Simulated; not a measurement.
{"formula": "Sr3MgAl8", "space_group": "R3m", "property": "relaxed structure and formation energy", "method": {"name": "r²SCAN", "program": "dft", "known_error": "On alloys and other crystals with few anions or none in our tests, it missed measured formation enthalpies by 0.05 eV per atom and volumes by 1.5% on average. Its competing phases and elements may have used any of our builds. Put on one zero, their energies agreed within 0.13 meV per atom in nine of ten, but about one magnetic run in fifty ended in another state."}, "notes": ["A learned potential took the relaxation's first steps, and DFT finished it. No distortion of lower symmetry was looked for, except any that an order of spins or orbitals brings, so the crystal may be unstable against one.", "The hull is built from a list of measured and predicted phases of these elements, in the same method. Most of those were relaxed by a learned potential and then loosely by DFT, which in a few left the potential's cell as it was.", "The states at the Fermi level are averaged over about 0.1 eV.", "A label such as Sr1 counts that element's sites, in the structure's order.", "The formation energy is relative to fcc Sr (ferromagnetic in r²SCAN, unlike the real metal; the moments lower that metal by about 8 meV per Sr atom), hcp Mg and fcc Al.", "Our list of phases has no other structure of this formula, so none was compared."], "structure": {"cell": {"a": 5.751, "c": 28.091}, "sites": [["Sr", "3a", 0, 0, 0], ["Sr", "3a", 0, 0, 0.1259], ["Sr", "3a", 0, 0, 0.5034], ["Mg", "3a", 0, 0, 0.628], ["Al", "3a", 0, 0, 0.3144], ["Al", "3a", 0, 0, 0.8131], ["Al", "9b", 0.1667, 0.8333, 0.395], ["Al", "9b", 0.1671, 0.8329, 0.8989]], "relaxed_in": "r²SCAN", "before_relaxation": {"source": "a calculated one from the Alexandria database", "space_group": "R3m", "cell": {"a": 5.756, "c": 28.412}, "sites": [["Sr", "3a", 0, 0, 0], ["Sr", "3a", 0, 0, 0.1265], ["Sr", "3a", 0, 0, 0.5035], ["Mg", "3a", 0, 0, 0.6279], ["Al", "3a", 0, 0, 0.3148], ["Al", "3a", 0, 0, 0.8133], ["Al", "9b", 0.1667, 0.8333, 0.3955], ["Al", "9b", 0.167, 0.833, 0.8992]]}}, "values": {"formation_energy_eV_per_atom": -0.19, "energy_above_hull_meV_per_atom": 73, "cohesive_energy_eV_per_atom": 3.18, "band_gap_eV": 0.0, "states_at_fermi_level_per_eV_per_atom": 0.48, "unenhanced_sommerfeld_coefficient_mJ_per_K2_per_mol_of_atoms": 1.12, "density_g_per_cm3": 3.11, "volume_Å3_per_atom": 22.35, "magnetic_order": "none", "dimensions_of_bonding": 3, "is_polar": true, "nearest_neighbours_Å": {"Al–Al": 2.81, "Mg–Al": 3.27, "Sr–Al": 3.29}, "neighbours": {"Sr1": "12 Al (3 at 3.29 and 9 at 3.36 Å), 3 Mg at 3.49 Å and 1 Sr at 3.54 Å", "Sr2": "12 Al (3 at 3.37, 6 at 3.39 and 3 at 3.41 Å) and 4 Sr at 3.54 Å", "Sr3": "12 Al (6 at 3.36, 3 at 3.39 and 3 at 3.47 Å), 1 Mg at 3.50 Å and 3 Sr at 3.54 Å", "Mg": "12 Al (3 at 3.27 and 9 at 3.37 Å) and 4 Sr (3 at 3.49 and 1 at 3.50 Å)", "Al1": "6 Al (3 at 2.81 and 3 at 2.84 Å), 3 Sr at 3.36 Å and 3 Mg at 3.37 Å [icosahedron]", "Al2": "6 Al (3 at 2.90 and 3 at 2.93 Å) and 6 Sr (3 at 3.37 and 3 at 3.39 Å) [icosahedron]", "Al3": "6 Al (1 at 2.81, 4 at 2.88 and 1 at 2.90 Å), 1 Mg at 3.27 Å and 5 Sr (2 at 3.36, 2 at 3.39 and 1 at 3.47 Å) [icosahedron]", "Al4": "6 Al at 2.84 to 2.93 Å, 4 Sr (1 at 3.29, 2 at 3.36 and 1 at 3.41 Å) and 2 Mg at 3.37 Å [icosahedron]"}, "lowest_mixture_of_other_formulas": [{"formula": "Sr2MgAl7", "space_group": "P-4m2", "share_of_atoms": 0.417, "formation_energy_eV_per_atom": -0.247, "structure_is_from": "OQMD"}, {"formula": "SrAl2", "space_group": "Imma", "share_of_atoms": 0.375, "formation_energy_eV_per_atom": -0.3, "structure_is_from": "the Materials Project"}, {"formula": "SrMgAl3", "space_group": "I-4m2", "share_of_atoms": 0.208, "formation_energy_eV_per_atom": -0.228, "structure_is_by_analogy": true}], "energy_above_that_mixture_meV_per_atom": 73}, "notes_on_the_results": {"notes": ["No lower state came from starting with parallel or opposed spins."]}, "run_times": {"relaxation_and_ground_state": ["The learned potential PET-MAD, first guess at the structure, which DFT may not use (12 atoms): 10 s on 4 vCPUs (Intel Xeon).", "r²SCAN single point, 12 runs (12 atoms): from 8 s (108 k-points, light settings) to 23 s (392 k-points) on 4 vCPUs (AMD EPYC), summing to 2.8 min.", "r²SCAN single point, 2 runs (12 atoms, 108 k-points, spin-polarised, light settings): 8 to 14 s each on 16 vCPUs (AMD EPYC).", "r²SCAN relaxation, 2 runs (12 atoms): 9 s (196 k-points, 5 steps) and 24 s (392 k-points, 4 steps) on 16 vCPUs (AMD EPYC).", "r²SCAN single point with band energies (12 atoms, 196 k-points, bands at 98 k-points): 11 s on 16 vCPUs (AMD EPYC).", "Together these used 30 vCPU-minutes."]}}